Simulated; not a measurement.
{"formula": "YbMnSi", "space_group": "Pnma", "property": "optical response and colour of a metal", "method": {"name": "r²SCAN", "program": "dft", "known_error": "In our tests on 21 metals, its reflectance near 633 nm missed the measured one by 4 percentage points in the median, but by 19 to 28 in copper, TiN and AuAl₂, and in an earlier test by 38 in VN."}, "notes": ["The spectrum is that of independent particles, without local fields or spin–orbit coupling. The free electrons' damping isn't calculated, but taken as 0.1 eV. The transitions between bands are smeared by 0.1 eV, and their lifetimes, which would smooth peaks and dips, are left out.", "A reflectance is a flat surface's at normal incidence, and the colour is that of its mirror reflection in daylight. They and ε are means over polarisations. The film is free-standing and has that mean ε, and the sunlight is AM1.5G. The sphere is far smaller than the wavelength, and a value for a range is a mean over photon energy. The dip is the lowest clear local minimum from 390 to 750 nm, and its place is only rough.", "These are the figures of the magnetic order that is given, and can change much with that order. The plasma energy and colour can be far off if the moments are false. Correlation, which makes the electrons of a narrow f band heavier, is left out, so the real plasma energies are probably lower. r²SCAN misplaces the f levels of Yb, so the transitions from or to them are unreliable.", "The lowest plasmon is taken as the first energy at which ε₁ rises through zero with an ε₂ under 2, or under 5 if that zero is sharp. The strongest peak of energy loss can lie far higher. Over 8 eV ε₁ often grazes zero, so the plasmon can be many eV wide, and another zero could have counted. Its energy hasn't been tested against measurement.", "The remaining notes are on the crystal's structure and ground state.", "r²SCAN binds trivalent Yb too weakly, by about 0.6 eV for each Yb atom beyond its usual error, and divalent YbCl₂ by 0.4, in our tests against measurement. It also puts Yb's filled 4f levels too high, which narrows the gap of a compound of divalent Yb or closes it.", "r²SCAN can give a metal moments that are too large, or that the real one lacks, and can choose the wrong order.", "r²SCAN's large moments on Mn made several metals' volumes over 5% too large in our tests."], "caution": "The crystal's structure or ground state is in some doubt; see the notes after the results.", "structure": {"cell": {"a": 7.057, "b": 4.204, "c": 7.734}, "sites": [["Yb", "4c", 0.0131, 0.25, 0.1858], ["Mn", "4c", 0.1425, 0.25, 0.5649], ["Si", "4c", 0.2817, 0.25, 0.8892]], "relaxed_in": "r²SCAN", "starting_structure": "a measured one from the Crystallography Open Database"}, "values": {"unscreened_plasma_energy_of_free_electrons_eV": 1.2, "least_unscreened_plasma_energy_over_polarisations_eV": 1.11, "polarisation_of_plasmon_and_onset": "along b", "lowest_plasmon_eV": 15.18, "interband_onset_eV": null, "reflectance_percent": {"450 nm": 49, "550 nm": 46, "633 nm": 50, "650 nm": 50}, "permittivity_at_633_nm": {"ε1": 5.3, "ε2": 20}, "dip_in_reflectance": {"wavelength_nm": 520, "reflectance_percent": 44}, "interband_ε2": {"0.5 eV": 48, "0.75 eV": 25, "1 eV": 19, "1.25 eV": 16, "1.5 eV": 18, "2 eV": 20, "3 eV": 11, "5 eV": 7.8}, "colour_CIELAB": {"L*": 74, "a*": 5, "b*": -2, "C*": 5}, "sunlight_absorbed_by_an_opaque_piece_percent": 52, "daylight_through_a_10_nm_film_percent": 28, "width_of_hyperbolic_range_eV": 0.0, "absorption_of_a_small_sphere_in_water_um2_per_um3": {"400 to 700 nm": 16, "700 to 1350 nm": 4.9}, "mean_interband_ε2_from_800_to_2500_nm": 23}, "ground_state": {"method": "r²SCAN", "program": "dft", "energy_above_hull_meV_per_atom": null, "magnetic_order": "antiferromagnetic"}, "notes_on_the_results": {"notes": ["The free electrons' plasma energy is 1.20 eV (1.1 along a, 1.3 along b and 1.2 along c). The plasmon is given for light polarised along b, where the crystal conducts best. That polarisation's ε₁ first rises through zero at 3.14 eV, but with an ε₂ of 11 that is too damped to count as a plasmon. The lowest zero that is sharp, or has little loss, is the plasmon at 15.18 eV.", "Up to 8 eV, the mean ε₂ of the transitions between bands has a local peak of 20 at 1.8 eV. For light polarised along b, the ε₂ of the transitions between bands is already over 1 at 0.3 eV, the lowest energy that is looked at, so no onset is given. A clear window, in which it stays under 1 just above the plasmon, is looked for only where the plasmon lies under 5 eV.", "At 633 nm, depending on the polarisation, it reflects 50% along a, 48% along b and 53% along c, a contrast of 5 points.", "The absorption of a small sphere of it in water has no strong, clear peak between 0.5 and 5 eV, but rises to 55 μm² per μm³ by 5 eV. The sphere's plasmon needs ε₁ near −3.5 and a small ε₂.", "From 3.95 eV to 5.65 eV, ε₁ is negative for one polarisation and positive for another, and that is the widest of several such stretches. But to count as hyperbolic it has to be larger in size than ε₂ in both, and no such range is 0.05 eV wide. Within that stretch it comes nearest at 4.39 eV, where ε is 1.2 + 7.8i along a, −0.04 + 8.3i along b and −1.3 + 8.5i along c.", "The remaining notes are on the crystal's structure and ground state.", "Its volume ends 7% larger than in the measured structure from which it began, which is beyond the usual error.", "Learned potentials relaxed some other structures of this formula and put them higher, and DFT didn't calculate them, so one may still be lower."]}, "run_times": {"this_property": ["r²SCAN single point with independent-particle optics (12 atoms, 400 k-points, 107 empty bands, spin-polarised): 41 min on 16 vCPUs (AMD EPYC)."]}}